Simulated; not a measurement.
{"material": "amorphous SiO₂/largely crystalline HfO₂ with an oxide layer of Ac", "family": "dipole layers between amorphous silica and largely crystalline hafnia", "design": {"dopant": "Ac", "codopant": null, "share": 50}, "added_cations_1e14_per_cm2": {"Ac": 7.26}, "method": "Learned potentials made this structure. NEP89 quenched the two films, and PET-MAD relaxed them, and then, with every mass set to 25 u, melted the middle of the stack at 5000 K, held it at 3200 K for 4.5 ps, cooled it to 1400 K in 9 ps and then to 100 K, and relaxed it. r²SCAN at 500 eV (PAW, Γ point, dipole correction) then relaxed it for up to 12 steps, towards 0.12 eV/Å. Atoms tagged 0 stayed where the potentials put them, and those tagged 2 moved as one body. The undoped stacks' and crystalline oxides' values were calculated beforehand in the DFT code, with the same PAW files. A threshold shift is the vacuum step of a blank, which is the same stack with a layer of HfO₂, less this stack's.", "check_against_measurements": "This method missed its check: for six elements, differences between mean shifts were 0.32 V off, where 0.25 was allowed and predicting no change gives 0.44. That supports a large change's direction, and not its size. The other quantities are unchecked. No measured shift was compared for Ac.", "limits": "There is no silicon channel, gate metal or fixed charge, and the layer was put at the interface by hand. The potentials have no explicit long-range electrostatics. PET-MAD's energies favour large dipoles more than r²SCAN's do, so it probably exaggerates differences between layers. The slab's free faces can set its gap. The melt's height is fixed by an assumed volume for each oxide, which the added thickness mostly repeats.", "note": "This is one small glass. Its step scatters from glass to glass by 0.6 to 1.2 V, depending on the layer, so only the mean of many is a prediction. A state's shares are as the DFT code divides it among the atoms, and another division would give other shares.", "zero_of_the_shifts": "The blank only adds HfO₂ to HfO₂, which should shift nothing, yet its vacuum step lies 0.26 ± 0.05 V from that of the stack with no layer, for an unknown cause. So the zero of these shifts is unsure by about that much, and those from the blank were mostly more negative than the measured ones.", "threshold_shift_of_all_cells_V": {"mean": -0.705, "standard_error": 0.076, "cells": 128, "mean_from_the_stack_with_no_layer": -0.44}, "r2SCAN": {"vacuum_step_hafnia_less_silica_eV": 0.735, "slab_gap_eV": 3.047, "highest_filled_state_shares": {"O": 0.95, "Si": 0.0, "Hf": 0.04, "Ac": 0.01}, "lowest_empty_state_shares": {"O": 0.62, "Si": 0.36, "Hf": 0.0, "Ac": 0.02}, "threshold_shift_V": -2.56, "largest_force_left_eV_per_angstrom": 0.15, "dopants": {"Ac": {"effective_coordination_number": 5.51, "oxygen_bond_angstrom": 2.535, "share_of_its_oxygens_on_Si": 0.55, "share_of_its_oxygens_on_Hf": 0.55}}, "Si_O_Si_bridges": 39, "oxygens_on_one_Si": 17, "O_O_bonds": 0}, "structure_from_the_learned_potentials": {"cell_angstrom": [10.5, 10.5, 30.0], "elements": "O Si O O O O O O Si Si O O O Si O O O Si O O Si O O O Si Si O Si Si Si Si O O O O O O Si Si O Si O Si O O O O O Si Si O O O Si O O O Si O O Si O Si O O Si Si O O O O O Hf O O O Hf O O O O O O O O O Hf O Hf O O O O O O O Hf O O O O O Hf O Hf O O O Hf O Hf Hf Hf O O O Hf O Hf Hf O O O Hf Hf O Hf O Hf O O Hf O O O Hf O Hf Hf Hf O Hf O O O O O O Ac Ac Ac O Ac Ac O Ac O O O O Ac O O Ac", "tags": "11000011000111110101000110110001100010001001010111000100100101010110100021211122221122221212212211122111121222221212111121122122212211111212211111111111111111111111", "positions_angstrom": [[0.311, 4.333, 12.244], [0.706, 1.269, 9.416], [7.84, 9.416, 5.757], [8.157, 5.403, 7.546], [1.144, 0.239, 6.004], [3.814, 4.537, 5.744], [6.367, 7.141, 13.137], [6.699, 0.881, 9.857], [5.002, 1.686, 6.279], [2.759, 5.348, 6.707], [5.724, 2.92, 5.533], [2.571, 10.474, 13.03], [6.837, 8.652, 10.357], [3.004, 9.473, 14.245], [6.026, 8.327, 15.601], [4.231, 8.567, 13.617], [7.448, 3.324, 9.055], [10.227, 2.852, 11.958], [1.737, 1.59, 8.126], [9.305, 0.317, 18.688], [8.158, 5.497, 5.919], [0.932, 2.723, 5.806], [3.029, 6.828, 6.125], [9.25, 5.098, 9.845], [10.5, 8.141, 11.671], [9.995, 9.21, 8.809], [9.8, 8.473, 10.21], [1.086, 5.912, 17.736], [6.322, 9.556, 6.323], [4.019, 7.942, 6.741], [8.679, 4.283, 8.597], [5.259, 5.595, 10.098], [0.221, 9.56, 12.414], [1.177, 5.092, 6.606], [6.14, 9.698, 7.941], [0.122, 8.522, 5.761], [0.578, 1.663, 12.674], [4.744, 5.787, 8.603], [5.435, 4.437, 5.988], [9.903, 0.354, 8.859], [5.807, 8.393, 13.893], [5.652, 0.36, 5.663], [0.051, 3.935, 6.384], [5.364, 5.83, 16.599], [9.838, 3.474, 7.778], [6.017, 4.377, 12.262], [8.956, 8.503, 7.797], [1.507, 0.399, 10.545], [1.251, 0.291, 12.18], [6.182, 2.324, 9.193], [4.578, 7.365, 8.178], [5.369, 8.294, 5.909], [9.338, 4.465, 5.43], [7.294, 9.456, 15.461], [8.583, 6.984, 5.519], [2.973, 9.179, 6.65], [0.158, 2.574, 10.274], [1.333, 9.26, 6.608], [5.412, 1.902, 7.824], [5.107, 2.95, 10.193], [9.041, 8.372, 6.175], [6.814, 9.728, 13.887], [1.845, 1.586, 6.506], [1.296, 7.223, 11.485], [5.596, 4.886, 7.55], [4.861, 4.26, 11.165], [6.584, 9.853, 9.452], [3.397, 1.702, 6.096], [9.409, 7.274, 12.482], [3.217, 5.222, 8.29], [0.969, 8.95, 8.164], [6.674, 5.241, 5.289], [6.453, 7.692, 24.284], [0.86, 9.192, 20.288], [10.41, 5.954, 24.658], [1.161, 1.044, 15.96], [7.672, 9.446, 19.306], [6.528, 2.762, 20.694], [2.351, 9.45, 24.705], [5.156, 9.441, 24.654], [2.67, 4.194, 22.881], [10.45, 4.206, 22.694], [3.593, 8.066, 19.213], [9.033, 7.906, 18.786], [2.352, 5.944, 24.699], [7.926, 0.696, 22.894], [6.452, 0.693, 24.281], [7.598, 9.446, 24.711], [0.425, 2.92, 16.436], [10.457, 0.697, 22.698], [9.383, 2.425, 20.982], [10.402, 2.457, 24.648], [2.676, 0.695, 22.89], [6.755, 0.781, 18.987], [5.207, 7.687, 22.696], [7.928, 7.7, 22.9], [2.606, 9.9, 19.628], [8.457, 5.274, 15.0], [0.929, 4.083, 15.054], [5.199, 4.192, 22.688], [2.346, 2.449, 24.7], [3.96, 9.607, 21.1], [5.364, 0.941, 20.495], [6.346, 9.542, 20.783], [3.007, 1.109, 16.869], [10.458, 7.711, 22.705], [4.034, 0.743, 18.855], [7.922, 4.201, 22.888], [3.79, 5.944, 23.171], [7.593, 2.446, 24.7], [9.04, 5.95, 23.184], [1.202, 4.198, 24.278], [4.305, 4.211, 17.023], [5.205, 0.688, 22.693], [8.975, 9.374, 20.996], [5.155, 5.937, 24.65], [5.09, 7.862, 20.473], [6.277, 3.244, 16.818], [10.19, 7.52, 20.381], [8.166, 4.053, 20.427], [5.151, 2.445, 24.647], [8.987, 2.399, 16.103], [8.393, 3.598, 18.569], [1.208, 7.7, 24.288], [1.203, 0.698, 24.282], [4.148, 6.024, 21.058], [3.792, 9.445, 23.176], [7.598, 5.943, 24.709], [9.036, 2.45, 23.174], [9.192, 5.811, 20.992], [10.408, 9.458, 24.669], [3.786, 2.446, 23.17], [1.492, 1.154, 20.131], [0.326, 6.907, 16.705], [6.646, 5.358, 19.937], [7.613, 2.002, 17.554], [3.936, 2.485, 21.071], [6.448, 4.194, 24.276], [10.171, 0.553, 20.523], [9.044, 9.45, 23.188], [2.677, 7.697, 22.893], [5.105, 4.28, 20.597], [2.639, 5.675, 17.198], [7.3, 0.231, 16.402], [2.223, 9.707, 17.675], [3.714, 10.23, 15.495], [1.923, 2.554, 17.855], [0.291, 4.503, 17.853], [0.062, 9.463, 16.68], [1.337, 5.17, 10.351], [3.933, 7.856, 16.901], [8.574, 8.509, 15.709], [7.375, 3.397, 14.244], [7.531, 6.383, 11.338], [1.039, 6.481, 19.281], [7.689, 6.174, 17.2], [8.692, 2.814, 12.366], [1.862, 8.493, 14.851], [4.03, 4.018, 18.949], [3.826, 2.665, 15.929], [1.755, 3.508, 19.975], [3.313, 4.435, 11.404], [6.277, 8.012, 18.709], [0.205, 6.094, 14.303]]}, "structure_after_r2SCAN": {"cell_angstrom": [10.5, 10.5, 30.0], "elements": "O Si O O O O O O Si Si O O O Si O O O Si O O Si O O O Si Si O Si Si Si Si O O O O O O Si Si O Si O Si O O O O O Si Si O O O Si O O O Si O O Si O Si O O Si Si O O O O O Hf O O O Hf O O O O O O O O O Hf O Hf O O O O O O O Hf O O O O O Hf O Hf O O O Hf O Hf Hf Hf O O O Hf O Hf Hf O O O Hf Hf O Hf O Hf O O Hf O O O Hf O Hf Hf Hf O Hf O O O O O O Ac Ac Ac O Ac Ac O Ac O O O O Ac O O Ac", "tags": "11000011000111110101000110110001100010001001010111000100100101010110100021211122221122221212212211122111121222221212111121122122212211111212211111111111111111111111", "positions_angstrom": [[0.226, 4.253, 12.266], [0.717, 1.245, 9.424], [7.84, 9.416, 5.757], [8.157, 5.403, 7.546], [1.144, 0.239, 6.004], [3.814, 4.537, 5.744], [6.582, 6.988, 13.176], [6.679, 0.888, 9.848], [5.002, 1.686, 6.279], [2.759, 5.348, 6.707], [5.724, 2.92, 5.533], [2.76, 10.328, 12.85], [6.755, 8.649, 10.364], [3.206, 9.323, 14.064], [6.2, 8.006, 15.629], [4.485, 8.448, 13.481], [7.448, 3.324, 9.055], [10.268, 2.729, 12.007], [1.737, 1.59, 8.126], [9.523, 0.237, 18.63], [8.158, 5.497, 5.919], [0.932, 2.723, 5.806], [3.029, 6.828, 6.125], [9.294, 5.094, 9.809], [10.598, 8.13, 11.604], [9.995, 9.21, 8.809], [9.758, 8.492, 10.202], [1.291, 5.722, 17.749], [6.322, 9.556, 6.323], [4.019, 7.942, 6.741], [8.679, 4.283, 8.597], [5.283, 5.588, 10.076], [0.296, 9.552, 12.359], [1.177, 5.092, 6.606], [6.14, 9.698, 7.941], [0.122, 8.522, 5.761], [0.806, 1.632, 12.644], [4.744, 5.787, 8.603], [5.435, 4.437, 5.988], [9.903, 0.354, 8.859], [6.015, 8.234, 13.932], [5.652, 0.36, 5.663], [0.051, 3.935, 6.384], [5.349, 5.472, 16.363], [9.838, 3.474, 7.778], [6.151, 4.322, 12.182], [8.956, 8.503, 7.797], [1.583, 0.352, 10.471], [1.385, 0.228, 12.12], [6.177, 2.329, 9.201], [4.578, 7.365, 8.178], [5.369, 8.294, 5.909], [9.338, 4.465, 5.43], [7.592, 8.966, 15.55], [8.583, 6.984, 5.519], [2.973, 9.179, 6.65], [0.17, 2.52, 10.287], [1.333, 9.26, 6.608], [5.412, 1.902, 7.824], [5.078, 2.966, 10.154], [9.041, 8.372, 6.175], [7.081, 9.519, 14.053], [1.845, 1.586, 6.506], [1.423, 7.328, 11.222], [5.596, 4.886, 7.55], [4.923, 4.261, 11.176], [6.554, 9.86, 9.466], [3.397, 1.702, 6.096], [9.581, 7.184, 12.41], [3.217, 5.222, 8.29], [0.969, 8.95, 8.164], [6.674, 5.241, 5.289], [6.69, 7.495, 24.189], [1.099, 9.016, 20.213], [10.647, 5.756, 24.563], [1.432, 0.915, 15.885], [7.863, 9.261, 19.107], [6.811, 2.549, 20.694], [2.588, 9.252, 24.61], [5.393, 9.244, 24.559], [2.907, 3.997, 22.786], [10.688, 4.008, 22.599], [3.814, 7.894, 19.022], [9.315, 7.784, 18.653], [2.589, 5.746, 24.604], [8.163, 0.498, 22.798], [6.689, 0.495, 24.186], [7.835, 9.249, 24.616], [0.668, 2.786, 16.269], [10.694, 0.499, 22.602], [9.626, 2.2, 20.937], [10.639, 2.26, 24.553], [2.913, 0.497, 22.795], [6.942, 0.633, 18.902], [5.444, 7.489, 22.601], [8.166, 7.502, 22.805], [2.833, 9.691, 19.464], [8.52, 4.933, 15.075], [1.154, 3.97, 14.924], [5.436, 3.994, 22.593], [2.583, 2.251, 24.605], [4.147, 9.409, 20.99], [5.578, 0.74, 20.384], [6.54, 9.356, 20.617], [3.278, 0.873, 16.716], [10.696, 7.513, 22.61], [4.239, 0.556, 18.74], [8.16, 4.003, 22.793], [4.027, 5.746, 23.076], [7.83, 2.248, 24.604], [9.278, 5.752, 23.089], [1.439, 4.001, 24.183], [4.35, 3.856, 16.904], [5.442, 0.491, 22.598], [9.177, 9.199, 20.882], [5.392, 5.74, 24.555], [5.283, 7.677, 20.32], [6.658, 3.055, 16.808], [10.365, 7.367, 20.294], [8.458, 3.826, 20.408], [5.388, 2.247, 24.552], [9.258, 2.014, 16.022], [8.727, 3.326, 18.562], [1.445, 7.502, 24.193], [1.44, 0.501, 24.187], [4.404, 5.806, 20.935], [4.029, 9.248, 23.081], [7.835, 5.745, 24.614], [9.273, 2.252, 23.079], [9.366, 5.661, 20.934], [10.645, 9.26, 24.574], [4.024, 2.248, 23.075], [1.68, 1.008, 19.817], [0.9, 6.896, 16.713], [6.945, 5.074, 19.777], [7.979, 1.79, 17.556], [4.168, 2.294, 20.987], [6.685, 3.996, 24.181], [10.427, 0.357, 20.429], [9.282, 9.252, 23.093], [2.914, 7.5, 22.798], [5.416, 4.067, 20.511], [2.848, 5.341, 17.391], [7.798, -0.473, 16.739], [2.406, 9.536, 17.517], [3.933, 10.04, 15.323], [2.428, 2.645, 17.483], [0.408, 4.363, 17.656], [0.156, 9.381, 16.627], [1.376, 5.115, 10.449], [3.839, 7.527, 16.644], [8.875, 7.991, 15.52], [7.31, 3.139, 14.261], [7.602, 6.393, 11.269], [1.195, 6.173, 19.325], [7.606, 5.701, 17.263], [8.765, 2.482, 12.421], [2.069, 8.338, 14.639], [4.471, 3.682, 18.844], [4.373, 2.257, 15.749], [2.13, 3.356, 19.795], [3.395, 4.442, 11.49], [6.547, 7.696, 18.69], [0.068, 6.012, 14.42]]}, "run_times": ["melt and quench of 2 cells with the learned potential PET-MAD, 64 runs (164 atoms): 2,915 to 5,634 s each on 4 vCPUs (AMD EPYC, Intel Xeon).", "r²SCAN relaxation, 128 runs (164 atoms): 361 to 2,056 s each on 16 vCPUs (AMD EPYC, Intel Xeon).", "HSE06 single point, 4 runs (164 atoms): 862 to 1,192 s each on 16 vCPUs (AMD EPYC)."]}